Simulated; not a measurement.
{"formula": "Ru2PdPt9", "space_group": "P4/mmm", "property": "Bader charges", "method": {"name": "r²SCAN, with Bader's analysis of the density", "program": "our DFT code", "known_error": "In our tests on over 100 crystals, our DFT code's and VASP's mean charges of an element differed by 0.01 e in the median, and by about 0.3 e at most, in perchlorates, where our DFT code's match a calculation with all the electrons."}, "notes": ["Sites are numbered by element in the order of the structure's list, and are given only where an element's atoms differ by 0.05 e or more.", "A Bader charge is not an oxidation state: in a salt it's usually smaller, and in an alloy it also counts how the atoms share the space.", "Our own script averages the atoms' charges, and gives any maximum of the density on a bond between two like atoms of a non-metal or metalloid to those atoms.", "Electrons between the atoms, as in an electride, count as an atom's unless the density has a maximum there.", "The values leave out spin–orbit coupling.", "The remaining notes are on the crystal's structure and ground state.", "The magnetic orders were compared without spin–orbit coupling, which is strong on Ru, and can change which is lowest.", "r²SCAN can give a metal moments that are too large, or that the real one lacks, and can choose the wrong order."], "structure": {"cell": {"a": 3.924, "c": 11.774}, "sites": [["Ru", "2g", 0, 0, 0.3311], ["Pd", "1a", 0, 0, 0], ["Pt", "1c", 0.5, 0.5, 0], ["Pt", "2e", 0, 0.5, 0.5], ["Pt", "2h", 0.5, 0.5, 0.3349], ["Pt", "4i", 0, 0.5, 0.1697]], "relaxed_in": "r²SCAN", "starting_structure": "a calculated one from the Alexandria database"}, "values": {"mean_charges_e": {"Ru": 0.6, "Pd": 0.15, "Pt": -0.15}, "charges_of_unlike_sites_e": {"Pt1": -0.09, "Pt2": -0.19, "Pt3": -0.18, "Pt4": -0.13}, "mean_basin_volumes_Å3": {"Ru": 13.1, "Pd": 13.7, "Pt": 15.7}}, "ground_state": {"method": "r²SCAN", "program": "our DFT code", "energy_above_hull_meV_per_atom": 27, "magnetic_order": "antiferromagnetic"}, "run_times": {"this_property": ["Our DFT code, r²SCAN single point with Bader charges (24 atoms, 320 k-points, spin-polarised): 50 s on 16 vCPUs (AMD EPYC)."]}}